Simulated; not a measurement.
{"formula": "Y14ScMg", "space_group": "Amm2", "property": "Bader charges", "method": {"name": "r²SCAN, with Bader's analysis of the density", "program": "our DFT code", "known_error": "In our tests on over 100 crystals, our DFT code's and VASP's mean charges of an element differed by 0.01 e in the median, and by about 0.3 e at most, in perchlorates, where our DFT code's match a calculation with all the electrons."}, "notes": ["Sites are numbered by element in the order of the structure's list, and are given only where an element's atoms differ by 0.05 e or more.", "A Bader charge is not an oxidation state: in a salt it's usually smaller, and in an alloy it also counts how the atoms share the space.", "Our own script averages the atoms' charges, and gives any maximum of the density on a bond between two like atoms of a non-metal or metalloid to those atoms.", "Electrons between the atoms, as in an electride, count as an atom's unless the density has a maximum there.", "The remaining notes are on the crystal's structure and ground state.", "r²SCAN can give a metal moments that are too large, or that the real one lacks, and can choose the wrong order."], "values": {"mean_charges_e": {"Y": 0.11, "Sc": -0.27, "Mg": -1.1}, "charges_of_unlike_sites_e": {"Y1": -0.97, "Y2": 0.45, "Y3": -0.01, "Y4": -0.18, "Y5": 0.12, "Y6": 0.29, "Y7": 0.41}, "mean_basin_volumes_Å3": {"Y": 32.1, "Sc": 31.9, "Mg": 34.6}, "electrons_outside_the_atoms_per_formula_unit": 0.22}, "structure": {"cell": {"a": 11.032, "b": 8.524, "c": 11.024}, "sites": [["Y", "2a", 0, 0, 0], ["Y", "2a", 0, 0, 0.4503], ["Y", "4c", 0.2287, 0, 0.2221], ["Y", "4c", 0.2738, 0, 0.6637], ["Y", "4d", 0, 0.2067, 0.7242], ["Y", "4e", 0.5, 0.2146, 0.173], ["Y", "8f", 0.2594, 0.2165, 0.943], ["Sc", "2b", 0.5, 0, 0.4403], ["Mg", "2b", 0.5, 0, 0.8995]], "relaxed_in": "r²SCAN", "starting_structure": "a calculated one from the Alexandria database"}, "ground_state": {"method": "r²SCAN", "program": "our DFT code", "energy_above_hull_meV_per_atom": 66, "magnetic_order": "antiferromagnetic"}, "notes_on_the_results": {"notes": ["The density has maxima away from the nuclei, whose 0.22 electrons per formula unit belong to no atom."]}, "run_times": {"this_property": ["Our DFT code, r²SCAN single point with Bader charges, with its SCF unconverged (32 atoms, 96 k-points, spin-polarised): 22 min on 16 vCPUs (AMD EPYC).", "Our DFT code, r²SCAN single point with Bader charges (32 atoms, 96 k-points, spin-polarised): 33 min on 32 vCPUs (Intel Xeon).", "Together these used 24 vCPU-hours."]}}